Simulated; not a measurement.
{"formula": "CoGa3", "space_group": "P4_2/mnm", "property": "relaxed structure and ground state", "method": {"name": "r²SCAN-L", "program": "VASP 6.6.1", "in_general": "The crystal is relaxed with density functional theory in VASP, a plane-wave PAW code, using r²SCAN-L, a meta-GGA functional that takes the density's Laplacian in place of the orbitals' kinetic energy, with spin. DFT starts from a learned potential's guess (PET-MAD or PET-OMat) where that lies near the starting structure, and from the starting structure too where the guess goes far. A few collinear magnetic orders are tried wherever a moment survives, and the relaxation keeps the starting symmetry unless such an order lowers it. All this is at 0 K, for perfectly ordered crystals, without zero-point energy, spin–orbit coupling, a Hubbard U or long-range dispersion forces. VASP gives the energies, forces and stresses, and our own optimiser moves the atoms and the cell, with the stress corrected for the finite cutoff. With moments it converges badly in VASP at these settings. In our tests on 16 small magnets a tenth of its runs failed, and only four crystals had a result after four or more hours on 16 CPUs. Four elements that it doesn't take here converged in it to energies that seem too low by over 0.1 eV per atom, and a compound could do the same.", "caveats": ["In our tests this functional took one or more elements, which it isn't run on, to energies that seem too low by over 0.1 eV per atom. A compound could do the same."]}, "caution": "Some of these results are doubtful; see the notes after them.", "structure": {"cell": {"a": 6.205, "c": 6.435}, "sites": [["Co", "4f", 0.1564, 0.1564, 0], ["Ga", "4c", 0, 0.5, 0], ["Ga", "8j", 0.3489, 0.3489, 0.2571]], "relaxed_in": "r²SCAN-L", "starting_structure": "a measured one from the Crystallography Open Database", "before_relaxation": {"space_group": "P4_2/mnm", "cell": {"a": 6.23, "c": 6.431}, "sites": [["Co", "4f", 0.1538, 0.1538, 0], ["Ga", "4c", 0, 0.5, 0], ["Ga", "8j", 0.348, 0.348, 0.2546]]}}, "values": {"volume_Å3_per_atom": 15.48, "density_g_per_cm3": 7.19, "formation_energy_eV_per_atom": -0.196, "band_gap_eV": 0.0, "magnetic_order": "none"}, "measured": ["Measured at an unlisted temperature: a = 6.230 Å and c = 6.431 Å (Journal of Solid State Chemistry 164, 100, 2002; COD 1536084). The relaxed volume is 0.7% smaller. In the measured cell, the relaxed fractional coordinates put every atom within 0.03 Å of its measured place."], "notes_on_the_results": {"notes": ["Relaxed CoGa₃: space group P4_2/mnm, 16 atoms in the primitive cell, 15.48 Å³ per atom, 7.19 g/cm³", "Neighbours: Co has 8 Ga (2 at 2.34, 2 at 2.36 and 4 at 2.47 Å) and 1 Co at 2.74 Å. Ga1 has 2 Co at 2.34 Å (180° apart) and 8 Ga (4 at 2.83 and 4 at 2.88 Å). Ga2 has 3 Co (1 at 2.36 and 2 at 2.47 Å) and 5 Ga (1 at 2.65, 2 at 2.83 and 2 at 2.88 Å).", "Formation energy: −0.196 eV per atom, from ferromagnetic fcc Co (space group Fm-3m, not its usual form) and α-Ga (space group Cmce).", "Magnetism: no moments. No lower state came from starting with parallel or opposed spins. But a rougher run with a net moment of 2 μB held in the primitive cell lay 24 meV per atom lower, so a state with moments probably lies lower. The largest moment on an atom in the run that had moments, 0.40 μB, counts as the crystal's, although the results here are for the state without any.", "Band gap (r²SCAN-L): none, as the valence and conduction bands overlap, by at least 0.59 eV. The density of states at the Fermi level, averaged over about 0.1 eV, is 0.21 per eV per atom."], "on_the_method": {"caveats": ["Magnetism: no moments. No lower state came from starting with parallel or opposed spins. But a rougher run with a net moment of 2 μB held in the primitive cell lay 24 meV per atom lower, so a state with moments probably lies lower."]}}, "run_times": {"this_calculation": ["VASP, r²SCAN-L single point, 4 runs (16 atoms, light settings): from 7.3 min (3×3×3 k-mesh, spin-polarised) to 12 min (128 k-points) on 4 vCPUs, summing to 41 min.", "VASP, r²SCAN-L single point, 9 runs: from 5.1 min to 52 min (both of those: 16 atoms, 5×5×5 k-mesh, spin-polarised, light settings) on 16 vCPUs, summing to 3.0 h.", "The learned potential PET-OMat, finite-difference Hessian to precondition DFT's relaxation (16 atoms): 10 s on 4 vCPUs (AMD EPYC).", "VASP, r²SCAN-L relaxation (16 atoms, 5×5×5 k-mesh, 9 steps): 74 min on 16 vCPUs (AMD EPYC).", "VASP, r²SCAN-L single point with band energies (16 atoms, 192 k-points, bands at 266 k-points): 2.1 h on 16 vCPUs (AMD EPYC).", "Together these used 105 vCPU-hours."]}}